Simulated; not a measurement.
{"formula": "NH4Cl", "space_group": "P6_3mc", "property": "relaxed structure and formation energy", "method": {"name": "r²SCAN+rVV10", "program": "dft", "known_error": "On molecular and organic crystals with hydrogen in our tests, none with a Hubbard U, it put 14 formation energies 0.1 eV per atom below their measured enthalpies, and made volumes 5% too small, on average. Its competing phases and elements may have used any of our builds. Put on one zero, their energies agreed within 0.13 meV per atom in nine of ten, but about one magnetic run in fifty ended in another state."}, "notes": ["A learned potential took the relaxation's first steps, and DFT finished it. No distortion of lower symmetry was looked for, except any that an order of spins or orbitals brings, so the crystal may be unstable against one.", "The hull is built from a list of measured and predicted phases of these elements, in the same method. Most of those were relaxed by a learned potential and then loosely by DFT, which in a few left the potential's cell as it was.", "The formation energy leaves out zero-point energy, which matters with so much hydrogen, and in our tests those of compounds rich in N–H bonds lay 0.06 to 0.19 eV per atom below their measured enthalpies.", "The cohesive energy is relative to free atoms, and not to free molecules.", "A label such as H1 counts that element's sites, in the structure's order.", "The formation energy is relative to N₂ molecules, H₂ molecules and Cl₂ molecules.", "In a crystal of molecules, the gap in r²SCAN+rVV10 was typically 35 to 45% narrower than by G₀W₀ in our tests."], "values": {"formation_energy_eV_per_atom": -0.666, "energy_above_hull_meV_per_atom": 40, "cohesive_energy_eV_per_atom": 3.24, "band_gap_eV": 5.62, "gap_is_direct": false, "least_direct_gap_eV": 5.7, "density_g_per_cm3": 0.9, "volume_Å3_per_atom": 16.47, "magnetic_order": "none", "dimensions_of_bonding": 0, "is_polar": true, "nearest_neighbours_Å": {"N–H": 1.03, "H–Cl": 2.14}, "neighbours": {"N": "4 H (3 at 1.03 and 1 at 1.04 Å)", "H1": "1 N at 1.04 Å, facing 1 Cl at 2.14 Å (N–H···Cl 180°)", "H2": "1 N at 1.03 Å, facing 1 Cl at 2.15 Å (N–H···Cl 177°)", "Cl": "4 H (1 at 2.14 and 3 at 2.15 Å)"}, "lowest_mixture_of_other_formulas": [{"formula": "NH4Cl·NH3", "space_group": "Pca2_1", "share_of_atoms": 0.556, "formation_energy_eV_per_atom": -0.559, "structure_is_from": "OQMD"}, {"formula": "NH4(HCl)Cl", "space_group": "Imm2", "share_of_atoms": 0.444, "formation_energy_eV_per_atom": -0.682, "structure_is_from": "Alexandria"}], "energy_above_that_mixture_meV_per_atom": -52}, "measured": ["Measured on NH4Cl (solid, Pm-3m): cohesive energy 1780 kJ/mol (standard enthalpy of atomisation).", "Measured on NH4Cl (solid, Pm-3m): cohesive energy 1779.4 kJ/mol (enthalpy of atomisation at 298 K).", "Measured on NH4Cl (solid, Pm-3m): cohesive energy 1779.4 kJ/mol (298 K).", "Measured on NH4Cl (sal ammoniac, Pm-3m): density 1.53 g/cm³.", "Measured on NH4Cl (solid, Pm-3m): density 1.53 g/cm³ (298 K).", "Measured on NH4Cl (solid, Pm-3m): formation enthalpy -315.4 kJ/mol, or -0.5448 eV/atom (298 K).", "Measured on NH4Cl (solid, Pm-3m): formation enthalpy -314.4 kJ/mol (298 K).", "Measured on NH4Cl (sal ammoniac, Pm-3m): formation enthalpy -75.15 kcal/mol."], "structure": {"cell": {"a": 5.281, "c": 8.181}, "sites": [["N", "2b", "1/3", "2/3", 0], ["H", "2b", "1/3", "2/3", 0.1266], ["H", "6c", 0.4402, 0.5598, 0.9587], ["Cl", "2b", "1/3", "2/3", 0.3882]], "relaxed_in": "r²SCAN+rVV10", "before_relaxation": {"source": "a calculated one from the Open Quantum Materials Database", "space_group": "P6_3mc", "cell": {"a": 5.109, "c": 8.118}, "sites": [["N", "2b", "1/3", "2/3", 0], ["H", "2b", "1/3", "2/3", 0.1291], ["H", "6c", 0.4452, 0.5548, 0.9575], ["Cl", "2b", "1/3", "2/3", 0.3821]]}}, "notes_on_the_results": {"notes": ["The strongest bonds, judged by their lengths, form separate NH₄ groups and single Cl atoms, and the shortest contact between those is H–Cl at 2.14 Å. Between atoms other than H it is N–Cl at 3.18 Å.", "The crystal lies 40 meV per atom above another structure of this formula, one from the Materials Project in space group P-43m. That structure has a formation energy of −0.706 eV per atom and 9.2 Å³ per atom, and is listed with 6 atoms in its primitive cell. It is made of separate Cl and NH₄ groups with the same bonds as the crystal's. On its own mesh of k-points, that structure's gap is 5.7 eV in r²SCAN+rVV10.", "No moments survive from a start with parallel spins.", "The band gap is indirect, from M to Γ. The least direct gap lies at Γ."]}, "run_times": {"relaxation_and_ground_state": ["The learned potential PET-MAD, first guess at the structure, which DFT may not use (12 atoms): 14 s on 4 vCPUs (AMD EPYC).", "r²SCAN+rVV10 single point (12 atoms, 75 k-points, spin-polarised): 8 s on 4 vCPUs (Intel Xeon).", "r²SCAN+rVV10 relaxation (12 atoms, 75 k-points, 8 steps): 14 s on 4 vCPUs (Intel Xeon).", "r²SCAN+rVV10 relaxation (12 atoms, 245 k-points, 2 steps): 7 s on 16 vCPUs (Intel Xeon).", "r²SCAN+rVV10 single point with band energies, 2 runs (12 atoms, 75 k-points): 6 s (bands at 12 k-points) and 10 s (bands at 49 k-points) on 4 vCPUs (Intel Xeon).", "Together these used 5.3 vCPU-minutes."]}}